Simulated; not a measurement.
{"formula": "Y6ScIn5", "space_group": "Immm", "property": "orbital make-up of the electronic states", "method": {"name": "r²SCAN, with Löwdin's projections of the states", "program": "our DFT code", "known_error": "In our tests on 61 crystals, our DFT code and VASP agreed within 0.05 eV on a centre and 1 point on a share nine times in ten, but another choice of orbitals often changes a share by 10 to 60% of itself, and typically moves a centre by 0.1 eV, or by 0.3 for an early metal's d and 0.7 for a metal's p."}, "notes": ["Our DFT code projects the states on free atoms' orbitals, made orthogonal by Löwdin's method, and our own script averages over energy, so counts and shares are approximate.", "A shell's centre is the mean energy of the middle 80% of its filled states, over all its element's atoms, and its marks are the means around their 10% and 90% points. Its count includes its share of the bonds, so a formally empty shell has one too.", "Energies are from the Fermi level, and states are counted down to −17 eV. A shell may have gaps between its marks, so its centre is a mean and needn't be a level. Weight in a distant band can pull a mark far out, and the centre too.", "Densities of states are of both spins, and are converged to about 5%, except beside narrow peaks and in dips. Those at the Fermi level are averaged over about 0.1 eV, so beside a steep edge they take in its tail.", "The rest of the states lies in shells that aren't named, such as most elements' outer s, or in no orbital, as between the atoms. Most metals' empty p shells aren't projected on, so their neighbours' counts and shares take in part of that weight.", "The d shells of Y and Sc are wide enough to take in part of the neighbours' states, so their weight in the filled states and at the Fermi level can be too high.", "These states are calculated without spin–orbit coupling, which would split In 5p.", "The remaining notes are on the crystal's structure and ground state.", "r²SCAN can give a metal moments that are too large, or that the real one lacks, and can choose the wrong order."], "caution": "The crystal's structure or ground state is in some doubt; see the notes after the results.", "values": {"filled_shells": {"Y 4d": {"electrons_per_atom": 2.1, "centre_eV": -1.7, "lower_mark_eV": -5.2, "upper_mark_eV": -0.2}, "Sc 3d": {"electrons_per_atom": 1.8, "centre_eV": -0.74, "lower_mark_eV": -2.7, "upper_mark_eV": -0.1}, "In 5s": {"electrons_per_atom": 1.2, "centre_eV": -5.78, "lower_mark_eV": -7.0, "upper_mark_eV": -3.6}, "In 5p": {"electrons_per_atom": 2.3, "centre_eV": -1.92, "lower_mark_eV": -4.5, "upper_mark_eV": -0.6}}, "states_at_the_fermi_level_per_eV_per_atom": 0.61, "mean_states_per_eV_per_atom_in_ranges_from_the_fermi_level": {"−1.5 to 0 eV": 0.73, "−0.3 to 0 eV": 0.83, "0 to 0.3 eV": 0.59, "0 to 1.5 eV": 0.9}, "shares_at_the_fermi_level_percent": {"Y 4d": 63, "In 5p": 17, "Sc 3d": 13, "In 5s": 2, "the rest": 5}, "states_at_the_fermi_level_per_eV_per_atom_of_its_element": {"Y 4d": 0.77, "Sc 3d": 0.92, "In 5s": 0.022, "In 5p": 0.25}}, "structure": {"cell": {"a": 5.236, "b": 7.776, "c": 15.87}, "sites": [["Y", "4g", 0, 0.265, 0], ["Y", "8l", 0, 0.244, 0.3299], ["Sc", "2b", 0, 0.5, 0.5], ["In", "2c", 0.5, 0.5, 0], ["In", "4i", 0, 0, 0.1506], ["In", "4j", 0.5, 0, 0.3312]], "relaxed_in": "r²SCAN", "starting_structure": "a calculated one from the Alexandria database"}, "ground_state": {"method": "r²SCAN", "program": "our DFT code", "energy_above_hull_meV_per_atom": 67, "magnetic_order": "antiferromagnetic", "kind_of_order_is_decided_in_this_method": false}, "notes_on_the_results": {"notes": ["Within 1.5 eV of the Fermi level the density of states, per eV and atom and averaged over about 0.1 eV, is highest (1.21) at +1.10 eV. Within 1.5 eV of the Fermi level it is lowest (0.55) at +0.10 eV.", "The remaining notes are on the crystal's structure and ground state.", "The magnetic order is undecided, since the lowest states are too close to rank with confidence.", "In its magnetic order, a distortion shifts atoms by up to 0.06 Å, which is averaged out in the structure that is given."]}, "run_times": {"this_property": ["Our DFT code, r²SCAN single point with density of states (48 atoms, 5×5×5 k-mesh, 10×10×10 k-mesh for the density of states, spin-polarised): 23 min on 32 vCPUs (AMD EPYC)."]}}